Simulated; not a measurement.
{"material": "amorphous SiO₂/largely crystalline HfO₂ with an oxide layer of 75% Ce and 25% V", "family": "dipole layers between amorphous silica and largely crystalline hafnia", "design": {"dopant": "V", "codopant": "Ce", "share": 75}, "added_cations_1e14_per_cm2": {"Ce": 5.44, "V": 1.81}, "method": "Learned potentials made this structure. NEP89 quenched the two films, and PET-MAD relaxed them, and then, with every mass set to 25 u, melted the middle of the stack at 5000 K, held it at 3200 K for 4.5 ps, cooled it to 1400 K in 9 ps and then to 100 K, and relaxed it. r²SCAN at 500 eV (PAW, Γ point, dipole correction) then relaxed it for up to 12 steps, towards 0.12 eV/Å. Atoms tagged 0 stayed where the potentials put them, and those tagged 2 moved as one body. The undoped stacks' and crystalline oxides' values were calculated beforehand in the DFT code, with the same PAW files. A threshold shift is the vacuum step of a blank, which is the same stack with a layer of HfO₂, less this stack's.", "check_against_measurements": "This method missed its check: for six elements, differences between mean shifts were 0.32 V off, where 0.25 was allowed and predicting no change gives 0.44. That supports a large change's direction, and not its size. The other quantities are unchecked. No measured shift was compared for Ce. No measured shift was compared for V.", "limits": "There is no silicon channel, gate metal or fixed charge, and the layer was put at the interface by hand. The potentials have no explicit long-range electrostatics. PET-MAD's energies favour large dipoles more than r²SCAN's do, so it probably exaggerates differences between layers. The slab's free faces can set its gap. The melt's height is fixed by an assumed volume for each oxide, which the added thickness mostly repeats.", "note": "This is one small glass. Its step scatters from glass to glass by 0.6 to 1.2 V, depending on the layer, so only the mean of many is a prediction. A state's shares are as the DFT code divides it among the atoms, and another division would give other shares.", "zero_of_the_shifts": "The blank only adds HfO₂ to HfO₂, which should shift nothing, yet its vacuum step lies 0.26 ± 0.05 V from that of the stack with no layer, for an unknown cause. So the zero of these shifts is unsure by about that much, and those from the blank were mostly more negative than the measured ones.", "threshold_shift_of_all_cells_V": {"mean": -0.461, "standard_error": 0.061, "cells": 122, "mean_from_the_stack_with_no_layer": -0.198}, "r2SCAN": {"vacuum_step_hafnia_less_silica_eV": -1.538, "slab_gap_eV": 1.095, "highest_filled_state_shares": {"Si": 0.0, "O": 0.94, "Hf": 0.05, "V": 0.0, "Ce": 0.01}, "lowest_empty_state_shares": {"Si": 0.0, "O": 0.03, "Hf": 0.0, "V": 0.0, "Ce": 0.97}, "threshold_shift_V": 0.012, "largest_force_left_eV_per_angstrom": 0.104, "dopants": {"Ce": {"effective_coordination_number": 4.98, "oxygen_bond_angstrom": 2.209, "share_of_its_oxygens_on_Si": 0.34, "share_of_its_oxygens_on_Hf": 0.59}, "V": {"effective_coordination_number": 3.55, "oxygen_bond_angstrom": 1.71, "share_of_its_oxygens_on_Si": 0.38, "share_of_its_oxygens_on_Hf": 0.25}}, "Si_O_Si_bridges": 39, "oxygens_on_one_Si": 18, "O_O_bonds": 0}, "structure_from_the_learned_potentials": {"cell_angstrom": [10.5, 10.5, 30.0], "elements": "Si Si O O Si O Si O Si Si O O O O O O Si O O Si O O Si O O O O O Si O O O O Si O O Si Si O O Si O Si Si O O Si Si O O O O O O Si O O O O O O O Si O O Si O Si Si O O Si O O O Hf Hf O Hf Hf O Hf Hf O O O O O O Hf O O O O O O O O O Hf Hf O O O Hf Hf O O O Hf O O O O Hf O Hf O O Hf Hf O Hf Hf Hf Hf O O O O O Hf O Hf O O O O O Hf O O O Hf O O O O O V Ce Ce O O O O O Ce O Ce V Ce O O O Ce O O O", "tags": "1010111100011110001000011011000000011001111000111010100111000110000100011122122211121221221112212221211211121222212111221211212111222211212111221111111111111111111111111", "positions_angstrom": [[9.804, 4.914, 11.072], [3.743, 7.962, 6.437], [8.583, 5.242, 14.234], [6.683, 7.696, 8.332], [9.563, 4.948, 17.119], [1.282, 7.879, 9.738], [6.212, 9.734, 12.443], [2.716, 5.626, 9.495], [7.82, 4.75, 7.49], [2.595, 2.684, 7.766], [5.491, 1.182, 6.603], [5.211, 8.444, 12.502], [4.556, 5.831, 12.657], [3.148, 6.958, 17.891], [6.02, 10.2, 10.894], [7.615, 5.301, 9.008], [2.109, 6.927, 8.746], [10.08, 1.79, 8.603], [6.209, 6.735, 10.76], [6.416, 6.373, 9.216], [4.412, 10.348, 8.565], [3.906, 3.559, 8.086], [4.159, 0.345, 7.029], [5.844, 0.073, 13.786], [8.291, 7.772, 15.379], [9.396, 4.462, 7.327], [4.368, 8.507, 16.224], [4.253, 1.468, 10.824], [6.806, 7.455, 6.72], [1.114, 6.364, 7.614], [6.284, 1.548, 9.1], [2.072, 2.208, 9.203], [2.573, 7.153, 5.585], [4.028, 4.717, 9.206], [5.128, 5.672, 8.554], [10.413, 3.784, 10.078], [10.149, 7.814, 9.788], [6.64, 1.864, 7.534], [7.368, 5.939, 6.465], [6.301, 4.132, 14.556], [9.322, 8.964, 12.416], [0.32, 4.918, 12.338], [8.293, 6.836, 14.057], [9.496, 8.738, 6.792], [3.752, 9.564, 6.137], [1.523, 3.654, 7.093], [4.611, 7.197, 17.274], [0.541, 2.308, 9.814], [4.466, 4.052, 10.585], [0.493, 5.216, 5.397], [6.864, 6.756, 13.336], [6.892, 3.44, 7.257], [0.35, 1.81, 14.625], [9.544, 8.254, 8.353], [1.056, 6.641, 6.022], [9.76, 6.326, 10.273], [9.634, 8.909, 10.836], [0.649, 1.517, 11.227], [3.296, 7.754, 8.001], [2.926, 1.389, 6.876], [8.011, 1.134, 7.137], [9.41, 7.467, 13.051], [4.566, 2.846, 11.657], [10.473, 7.84, 5.84], [5.292, 7.533, 6.104], [9.605, 1.288, 7.109], [10.063, 10.273, 6.727], [5.204, 0.591, 9.828], [0.107, 3.94, 6.389], [7.954, 8.522, 6.25], [10.096, 2.412, 6.0], [5.665, 6.912, 12.277], [7.963, 3.77, 19.674], [6.886, 9.746, 17.061], [1.956, 4.052, 22.786], [8.675, 0.551, 24.168], [6.237, 4.134, 16.594], [4.674, 7.557, 22.592], [3.428, 0.553, 24.177], [6.089, 2.303, 23.067], [5.53, 7.574, 18.632], [4.449, 7.619, 20.554], [10.271, 1.643, 16.727], [9.926, 4.055, 22.582], [3.437, 2.37, 20.521], [9.925, 0.554, 22.586], [4.724, 2.306, 24.544], [5.296, 0.598, 19.062], [4.674, 0.557, 22.59], [0.842, 5.803, 23.068], [0.235, 9.336, 20.815], [5.635, 4.283, 18.785], [5.305, 6.058, 16.413], [9.923, 7.554, 22.583], [1.955, 7.555, 22.788], [5.864, 5.867, 20.923], [9.973, 2.306, 24.542], [7.533, 9.304, 24.592], [7.532, 5.799, 24.597], [1.877, 5.89, 19.008], [6.089, 9.303, 23.07], [7.99, 5.348, 17.475], [2.808, 4.141, 18.821], [2.282, 2.304, 24.603], [9.912, 7.514, 20.421], [6.876, 9.449, 19.047], [8.692, 5.885, 20.678], [2.283, 9.304, 24.602], [6.873, 2.38, 17.267], [3.427, 7.553, 24.179], [7.204, 0.553, 22.776], [4.674, 4.061, 22.592], [1.954, 0.553, 22.789], [3.215, 9.077, 20.629], [0.842, 2.303, 23.071], [8.01, 0.437, 19.616], [0.364, 0.527, 19.673], [5.899, 9.148, 20.868], [9.974, 9.3, 24.542], [8.678, 7.55, 24.169], [4.37, 4.099, 20.426], [7.531, 2.301, 24.591], [3.959, 0.452, 20.557], [5.521, 10.155, 15.708], [0.841, 9.302, 23.071], [6.942, 2.081, 19.25], [7.205, 4.053, 22.777], [9.942, 2.128, 18.685], [8.24, 7.902, 19.151], [2.861, 9.729, 14.024], [7.201, 7.551, 22.784], [3.427, 4.053, 24.178], [9.973, 5.801, 24.539], [8.677, 4.051, 24.167], [3.322, 5.945, 20.501], [5.927, 2.498, 20.943], [4.724, 5.804, 24.554], [0.615, 2.135, 20.966], [2.281, 5.804, 24.598], [7.217, 5.711, 19.429], [0.074, 4.833, 18.397], [8.302, 4.567, 11.682], [4.726, 9.306, 24.548], [6.087, 5.801, 23.075], [10.264, 6.048, 16.178], [10.188, 10.301, 17.642], [7.797, 9.454, 12.609], [1.591, 2.076, 16.907], [0.742, 5.902, 20.826], [7.413, 3.819, 13.084], [9.987, 3.829, 20.316], [1.423, 0.853, 13.092], [6.123, 2.951, 12.204], [3.525, 2.935, 12.893], [8.452, 2.708, 13.575], [2.846, 6.992, 14.498], [9.494, 3.525, 16.339], [9.79, 8.2, 16.881], [0.432, 7.453, 18.671], [3.891, 4.726, 14.352], [2.72, 8.477, 15.152], [0.044, 4.187, 14.277], [4.209, 0.825, 16.35], [1.956, 4.418, 14.964], [4.351, 3.574, 16.297], [3.41, 2.193, 17.777], [2.26, 0.555, 19.216], [10.417, 9.9, 13.136], [1.223, 8.656, 15.908]]}, "structure_after_r2SCAN": {"cell_angstrom": [10.5, 10.5, 30.0], "elements": "Si Si O O Si O Si O Si Si O O O O O O Si O O Si O O Si O O O O O Si O O O O Si O O Si Si O O Si O Si Si O O Si Si O O O O O O Si O O O O O O O Si O O Si O Si Si O O Si O O O Hf Hf O Hf Hf O Hf Hf O O O O O O Hf O O O O O O O O O Hf Hf O O O Hf Hf O O O Hf O O O O Hf O Hf O O Hf Hf O Hf Hf Hf Hf O O O O O Hf O Hf O O O O O Hf O O O Hf O O O O O V Ce Ce O O O O O Ce O Ce V Ce O O O Ce O O O", "tags": "1010111100011110001000011011000000011001111000111010100111000110000100011122122211121221221112212221211211121222212111221211212111222211212111221111111111111111111111111", "positions_angstrom": [[9.856, 4.931, 11.024], [3.743, 7.962, 6.437], [8.585, 5.184, 14.193], [6.683, 7.696, 8.332], [9.642, 4.949, 16.986], [1.294, 7.892, 9.737], [6.239, 9.729, 12.387], [2.717, 5.627, 9.496], [7.82, 4.75, 7.49], [2.595, 2.684, 7.766], [5.491, 1.182, 6.603], [5.238, 8.445, 12.524], [4.53, 5.843, 12.601], [3.211, 6.899, 17.63], [6.052, 10.142, 10.831], [7.615, 5.301, 9.008], [2.109, 6.927, 8.746], [10.08, 1.79, 8.603], [6.23, 6.758, 10.754], [6.416, 6.373, 9.216], [4.412, 10.348, 8.565], [3.906, 3.559, 8.086], [4.159, 0.345, 7.029], [5.862, 0.153, 13.662], [8.295, 7.709, 15.335], [9.396, 4.462, 7.327], [4.455, 8.504, 16.047], [4.27, 1.422, 10.827], [6.806, 7.455, 6.72], [1.114, 6.364, 7.614], [6.284, 1.548, 9.1], [2.072, 2.208, 9.203], [2.573, 7.153, 5.585], [4.028, 4.717, 9.206], [5.128, 5.672, 8.554], [10.458, 3.816, 10.018], [10.163, 7.828, 9.776], [6.64, 1.864, 7.534], [7.368, 5.939, 6.465], [6.315, 4.077, 14.455], [9.334, 8.936, 12.41], [0.418, 4.969, 12.256], [8.292, 6.776, 14.009], [9.496, 8.738, 6.792], [3.752, 9.564, 6.137], [1.523, 3.654, 7.093], [4.697, 7.202, 17.103], [0.545, 2.326, 9.792], [4.449, 4.027, 10.575], [0.493, 5.216, 5.397], [6.858, 6.69, 13.306], [6.892, 3.44, 7.257], [0.35, 1.789, 14.517], [9.544, 8.254, 8.353], [1.056, 6.641, 6.022], [9.757, 6.343, 10.244], [9.664, 8.921, 10.836], [0.614, 1.548, 11.22], [3.296, 7.754, 8.001], [2.926, 1.389, 6.876], [8.011, 1.134, 7.137], [9.41, 7.422, 13.013], [4.592, 2.815, 11.626], [10.473, 7.84, 5.84], [5.292, 7.533, 6.104], [9.605, 1.288, 7.109], [10.063, 10.273, 6.727], [5.22, 0.57, 9.812], [0.107, 3.94, 6.389], [7.954, 8.522, 6.25], [10.096, 2.412, 6.0], [5.662, 6.909, 12.259], [8.061, 3.772, 19.55], [6.969, 9.783, 16.912], [2.057, 4.061, 22.637], [8.777, 0.56, 24.018], [6.323, 4.125, 16.483], [4.776, 7.566, 22.443], [3.53, 0.562, 24.028], [6.191, 2.312, 22.918], [5.565, 7.628, 18.469], [4.552, 7.635, 20.42], [10.264, 1.62, 16.608], [10.028, 4.064, 22.432], [3.563, 2.356, 20.334], [10.027, 0.563, 22.436], [4.826, 2.315, 24.394], [5.394, 0.62, 18.897], [4.776, 0.566, 22.44], [0.944, 5.812, 22.918], [0.324, 9.342, 20.661], [5.722, 4.277, 18.652], [5.434, 6.061, 16.279], [10.025, 7.563, 22.433], [2.056, 7.564, 22.638], [5.961, 5.878, 20.777], [10.074, 2.315, 24.392], [7.634, 9.313, 24.442], [7.634, 5.808, 24.447], [1.981, 5.886, 18.841], [6.191, 9.312, 22.92], [8.084, 5.354, 17.355], [2.861, 4.125, 18.694], [2.384, 2.312, 24.454], [10.007, 7.516, 20.28], [6.96, 9.447, 18.886], [8.795, 5.892, 20.542], [2.385, 9.313, 24.453], [6.984, 2.375, 17.131], [3.529, 7.562, 24.03], [7.306, 0.562, 22.627], [4.776, 4.07, 22.443], [2.056, 0.562, 22.64], [3.302, 9.075, 20.492], [0.944, 2.312, 22.922], [8.087, 0.415, 19.5], [0.462, 0.518, 19.529], [5.972, 9.189, 20.714], [10.076, 9.308, 24.393], [8.78, 7.559, 24.019], [4.472, 4.1, 20.289], [7.633, 2.31, 24.441], [4.093, 0.432, 20.422], [5.587, 10.19, 15.577], [0.943, 9.311, 22.921], [7.055, 2.065, 19.113], [7.306, 4.062, 22.628], [9.962, 2.113, 18.566], [8.347, 7.923, 18.994], [2.87, 9.671, 13.873], [7.303, 7.56, 22.634], [3.529, 4.062, 24.029], [10.075, 5.81, 24.39], [8.779, 4.06, 24.017], [3.426, 5.97, 20.307], [6.036, 2.505, 20.797], [4.826, 5.813, 24.404], [0.724, 2.13, 20.806], [2.383, 5.813, 24.449], [7.322, 5.686, 19.309], [0.161, 4.832, 18.249], [8.39, 4.52, 11.657], [4.828, 9.315, 24.399], [6.189, 5.81, 22.926], [10.338, 6.04, 16.026], [10.215, 10.272, 17.531], [7.812, 9.423, 12.603], [1.587, 1.976, 16.818], [0.846, 5.908, 20.673], [7.451, 3.759, 13.021], [10.102, 3.836, 20.18], [1.452, 0.804, 13.029], [6.161, 2.921, 12.116], [3.566, 2.906, 12.875], [8.449, 2.617, 13.522], [2.82, 6.949, 14.434], [9.566, 3.524, 16.22], [9.854, 8.181, 16.766], [0.517, 7.44, 18.52], [3.918, 4.702, 14.303], [2.775, 8.454, 15.049], [0.084, 4.184, 14.16], [4.24, 0.819, 16.196], [1.978, 4.3, 14.902], [4.429, 3.587, 16.236], [3.442, 2.175, 17.67], [2.361, 0.535, 19.089], [10.427, 9.854, 13.163], [1.317, 8.698, 15.853]]}, "run_times": ["melt and quench of 2 cells with the learned potential PET-MAD, 64 runs (169 atoms): 2,076 to 7,426 s each on 4 vCPUs (AMD EPYC, Intel Xeon).", "r²SCAN relaxation, 126 runs (169 atoms): 527 to 4,284 s each on 16 vCPUs (AMD EPYC, Intel Xeon).", "HSE06 single point, 4 runs (169 atoms): 1,064 to 1,341 s each on 16 vCPUs (AMD EPYC, Intel Xeon).", "r²SCAN relaxation, with no result as it passed its time limit: 21,604 s on 16 vCPUs (Intel Xeon)."]}